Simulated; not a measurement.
{"formula": "Pu2BrCl8", "space_group": "P-1", "property": "effective masses", "method": {"name": "r²SCAN+rVV10 without spin–orbit coupling or phonons, as the bare bands' conductivity masses, averaged over each edge's carriers at 300 K", "program": "The DFT code and BoltzTraP2 26.3.1"}, "notes": ["A carrier's mass is the harmonic mean over directions.", "The distance to the next band is the least at one k-point, among the states within 0.1 eV of the edge.", "The moments are held in their order, which a real crystal may have lost at 300 K. Another order, even of nearly the same energy, can halve or double a heavy mass.", "Values are capped at 50 mₑ. A heavier mass is only rough, and the interpolation's noise can make it far too light.", "In reality an actinide's 5f bands are much changed by spin–orbit coupling and by correlation, which are left out, so the figures for any edge that is made of them are only a rough guide.", "The remaining notes are on the crystal's structure and ground state.", "A partly filled 5f shell has several states in r²SCAN, and a calculation can end in one that is up to 0.1 eV per atom above the lowest, with another gap and another ranking of the magnetic orders. An order of the 5f electrons can distort a crystal far more here than it really does: in our tests it strained a cubic one by 3.5%.", "r²SCAN puts the filled 5f levels of plutonium too high and the empty ones too low, so the real gap may be much wider than r²SCAN's, as it was by 1.5 to 2 eV in our tests of three dioxides.", "With spin–orbit coupling a gap in r²SCAN+rVV10 is usually too narrow, so it needn't be nearer the real one than the gap without.", "r²SCAN+rVV10 can choose the wrong magnetic order, or give one to a crystal that really has none."], "caution": "Some of these results are doubtful; see the notes after them.", "structure": {"cell": {"a": 5.907, "b": 7.115, "c": 8.476, "alpha": 114.11, "beta": 92.56, "gamma": 100.58}, "sites": [["Pu", "2i", 0.0013, 0.4584, 0.2412], ["Br", "1a", 0, 0, 0], ["Cl", "2i", 0.1312, 0.2949, 0.4561], ["Cl", "2i", 0.195, 0.3502, 0.9243], ["Cl", "2i", 0.3475, 0.7573, 0.33], ["Cl", "2i", 0.4112, 0.745, 0.8027]], "relaxed_in": "r²SCAN+rVV10", "starting_structure": "a calculated one from the Alexandria database"}, "values": {"electron_mass_mₑ": 15, "electron_masses_by_direction_mₑ": {"along b": 5.7, "at 8° from the normal to the bc plane": 49, "normal to the ab plane": "over 50"}, "electron_mass_within_layers_mₑ": 11, "electron_density_of_states_mass_mₑ": 12, "effective_density_of_conduction_states_at_300_K_per_cm3": 1.1e+21, "distance_to_the_next_conduction_band_of_its_spin_eV": 0.17, "hole_mass_mₑ": 10, "hole_masses_by_direction_mₑ": {"along [110]": 5.2, "at 12° from [1−10]": 11, "normal to the ab plane": "over 50"}, "hole_mass_within_layers_mₑ": 13, "hole_density_of_states_mass_mₑ": 9.2, "effective_density_of_valence_states_at_300_K_per_cm3": 7e+20, "distance_to_the_next_valence_band_of_its_spin_eV": 0.0}, "ground_state": {"method": "r²SCAN+rVV10", "program": "dft", "energy_above_hull_meV_per_atom": 157, "magnetic_order": "antiferromagnetic"}, "notes_on_the_results": {"notes": ["Spin–orbit coupling, which is left out, takes much of r²SCAN+rVV10's gap, so the real masses may be far from these, and even several times lighter.", "Electrons: 5.66 mₑ along b, 49.0 at 8° from the normal to the bc plane and 12000 normal to the ab plane, with a harmonic mean of 15.2. Within the layers the mass runs from 5.66 mₑ along b to 2200 at 8° from the normal to the ab plane, with a harmonic mean of 11.3, or 10.2 with the heavier counted as 50. Their density-of-states mass, with all bands and valleys, is 12.1 mₑ. At the edge's own wavevector, the next band of its spin lies 0.34 eV higher. Among the states within 0.1 eV of the edge, that vertical distance falls to about 0.17 eV.", "Holes: 5.17 mₑ along [110], 11.2 at 12° from [1−10] and 190 normal to the ab plane, with a harmonic mean of 10.4. Within the layers the mass runs from 6.89 mₑ at 2° from b to 140 at 8° from the normal to the ab plane, with a harmonic mean of 13.1, or 12.1 with the heavier counted as 50. Their density-of-states mass, with all bands and valleys, is 9.19 mₑ. At the edge's own wavevector, the next band of its spin lies 0.09 eV lower. Among the states within 0.1 eV of the edge, that vertical distance falls to zero.", "The gap of these bands, 0.71 eV, is well under HSE06's, 1.57, so their edges may be other states than the real ones, or have other shapes.", "The magnetic cell is twice as large as the crystal's primitive cell. That folds the bands, so the next band can be the same one, brought from another wavevector.", "The remaining notes are on the crystal's structure and ground state.", "The crystal's relaxation began in space group C2/m with 11 atoms in the primitive cell, and didn't keep that symmetry.", "The ground state's moments on plutonium are the spins alone, without the orbital moments that spin–orbit coupling brings. The real moments on plutonium, and their order, may be quite different, or they may vanish.", "Against the structure on which the magnetic orders were first compared, the lowest one's relaxation strains the crystal by up to 11.2% and shifts atoms by up to 0.59 Å."], "on_the_method": {"known_error": "We have no test on magnets or on bands as narrow as its electrons' and holes', whose masses depend strongly on the functional, and whose real carriers often hop as small polarons."}}, "run_times": {"this_property": ["r²SCAN+rVV10 single point with band energies, 6 runs (22 atoms, 144 k-points, spin-polarised): from 4.5 min (bands at 2 k-points) to 24 min (bands at 320 k-points) on 16 vCPUs (Intel Xeon), summing to 63 min.", "BoltzTraP2, band interpolation and Boltzmann transport (22 atoms, 22 bands, 317 irreducible k-points): 10 s on 4 vCPUs (AMD EPYC).", "Together these used 17 vCPU-hours."]}}